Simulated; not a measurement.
{"formula": "Ag2SnTeSe2", "space_group": "Cmc2_1", "property": "point defect", "of": {"defect": "F on Te's site"}, "method": {"name": "HSE06 supercell at one k-point, with the atoms held where r²SCAN+rVV10 left them after a search in PBEsol, and corrected for its size", "program": "VASP 6.6.1, with our DFT code for the band gap and the permittivities, and pydefect 0.10.1 for the correction"}, "notes": ["Charges from +1 to −1 were calculated, in a supercell of 48 atoms whose images lie 10.5 Å apart. There, at one mean-value k-point, away from Γ, VASP relaxed twelve defect structures with PBEsol, and then, with r²SCAN+rVV10, the best at each charge that the defect held. A relaxation stops, often at its first step in the second functional, once it is predicted to gain under 4 meV more in the first or 8 meV in the second, and that gain is counted. One that runs out of steps may have up to 50 meV left. The size correction (after Kumagai and Oba) uses a static permittivity of 10.7 to 12.9 by axis, from our DFT code's perturbation theory with r²SCAN. That functional gives this crystal a direct gap of only 0.27 eV, so the permittivity is a rough one, from a coarse k-mesh that avoids the points of high symmetry.", "Only the nearest neighbours are listed, so longer bonds may be left out.", "The remaining notes are on the crystal's structure and ground state.", "The ground state's two gaps alone don't show whether spin–orbit coupling has inverted the bands.", "r²SCAN+rVV10 puts Cu's and Ag's filled d levels too high, so such a compound's gap is typically 0.6 to 1.1 eV too narrow, and can close."], "values": {"host_band_gap_eV": 0.75, "stable_charges": [1, -1], "transition_levels": [{"charges": "+1/-1", "above_valence_band_eV": 0.34, "below_conduction_band_eV": 0.4}]}, "structure": {"cell": {"a": 12.781, "b": 7.557, "c": 7.246}, "sites": [["Ag", "8b", 0.1724, 0.1549, 0], ["Sn", "4a", 0, 0.3161, 0.4534], ["Te", "4a", 0, 0.3271, 0.8446], ["Se", "8b", 0.1682, 0.1672, 0.3611]], "relaxed_in": "r²SCAN+rVV10", "starting_structure": "a calculated one from the Alexandria database"}, "ground_state": {"method": "r²SCAN+rVV10", "program": "our DFT code", "energy_above_hull_meV_per_atom": 61, "magnetic_order": "none"}, "notes_on_the_results": {"notes": ["VASP then ran HSE06 on three of the defect's structures and on the perfect cell, with the atoms held. Those are the states that were stable in r²SCAN or might become so, and the hybrid hasn't tested any other charge. The valence-band top is the perfect cell's highest level, moved by r²SCAN's step from its k-point to the true top, and the gap of 0.7 eV is HSE06's by our DFT code. These values leave out spin–orbit coupling, which narrows the ground state's gap by 0.09 eV.", "As the Fermi level rises through the gap, the defect's charge goes from +1 to −1. (+1/−1) lies 0.34 eV above the valence-band top and 0.40 eV below the conduction-band bottom. It takes more than one electron at once (negative U), and there the charge 0 lies 0.22 eV higher.", "Counting from the valence-band top, the study from r²SCAN+rVV10's energies, in the same gap, has (+1/−1) at 0.24 eV.", "At a charge of +1, it has 1 Sn at 1.96 Å, where Te had 2 Ag at 2.80 Å and 2 Sn at 2.81 to 2.84 Å (of which 2 Ag are now 3.61 to 3.64 Å away and 1 Sn is now 4.20 Å away), and lies 1.0 Å off the site, and one Sn atom has moved 0.9 Å away from the defect's site. At a charge of −1, it has 1 Sn at 1.98 Å, where Te had 2 Ag at 2.80 Å and 2 Sn at 2.81 to 2.84 Å (of which 2 Ag are now 3.44 to 3.51 Å away and 1 Sn is now 3.16 Å away), and lies 1.1 Å off the site."], "on_the_method": {"known_error": "Twenty donors' levels were 0.13 eV from measured ones on average, but the eight deeper than 0.1 eV were 0.3 off and the worst 1.2."}}, "run_times": {"this_property": ["Our DFT code, r²SCAN single point, 2 runs (12 atoms): 8 s (36 k-points) and 26 s (5×5×5 k-mesh) on 4 vCPUs.", "Our DFT code, r²SCAN single point with band energies, 3 runs (12 atoms, 72 k-points): from 17 s (bands at 4 k-points) to 1.8 min (bands at 76 k-points) on 4 vCPUs (Intel Xeon), summing to 2.4 min.", "Our DFT code, HSE06 single point with band energies, 2 runs (12 atoms, 60 k-points): 3.6 min (bands at 2 k-points) and 4.6 min (bands at 5 k-points) on 16 vCPUs (AMD EPYC).", "Our DFT code, HSE06 single point (12 atoms, 60 k-points): 3.1 min on 16 vCPUs (AMD EPYC).", "Our DFT code, r²SCAN single point with band energies (12 atoms, 64 k-points, bands at 4 k-points): 22 s on 4 vCPUs (AMD EPYC).", "Our DFT code, r²SCAN DFPT permittivity and Born charges with their ground state (12 atoms, 3×3×3 k-mesh): 4.0 min on 16 vCPUs (AMD EPYC).", "Our DFT code, r²SCAN DFPT Γ-point phonons with their ground state (12 atoms, 3×3×3 k-mesh): 17 min on 16 vCPUs (AMD EPYC).", "pydefect, finite-size charge corrections, 12 runs: 2 to 3 s each on 4 vCPUs (AMD EPYC), summing to 27 s.", "Its runs, timed or not, include those on the perfect crystal, and the semilocal search for the defect's structures."]}}